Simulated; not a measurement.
{"material": "MgRh on AlP(001)", "family": "metallic compounds on III–V and II–VI semiconductors", "design": {"semiconductor": "AlP", "face": "(001)", "contact": "MgRh"}, "name": "MgRh on AlP(001)", "semiconductor": "AlP", "semiconductor_face": "(001)", "contact": "MgRh", "contact_structure": "relaxed from COD 1539836", "contact_space_group": "Pm-3m", "spin": "none, so any magnetic order is left out", "terminating_element": null, "segregated_element": null, "method": "Periodic cells of alternating semiconductor and contact, each with two interfaces and its own orientation of the contact, which takes the strain. The learned potential PET-MAD chose each cell's endings and arrangement. Our DFT code then relaxed all but the semiconductor's middle in r²SCAN (PAW, 480 eV). A barrier joins r²SCAN's Fermi level to the bulk's HSE06 band edges through the electrostatic potential in that middle, with spin–orbit coupling in the valence edge. It and the interface energy are means of the cell's two interfaces. The interface energy is against the bulk semiconductor and the strained contact, whose strain energy is the learned potential's, at the chemical potentials given, which are in the middle of any range that is left free, and against the pure element for any added atoms. That with no reservoir has each cell at the potentials that favour it least, of those that the two crystals allow. A relaxation has settled once its forces are under 0.12 eV/Å and the next step promises under 0.03 eV, or once they are under 0.35 eV/Å and two steps have gained under 0.03 eV.", "check_against_measurements": {"summary": "This method failed its comparison with measurements on such contacts. Against 47 published barriers of cleanly laid contacts on III–V crystals, nearly all pure metals and two on an antimony-covered face, it was 0.30 eV off (root mean square), and 0.19 eV too low on average. The difference between two contacts on one crystal was 0.22 eV off, which is worse than the 0.17 eV of predicting none, though the difference between two semiconductors under one metal did beat that. These compounds, the ordered alloys and interface energies are unchecked. So these values are this method's, and aren't known to be a real contact's.", "properties": {}}, "notes": ["every interface is clean and at 0 K; the search lets the outer 3 to 4 Å of each crystal mix, which for a reactive metal can take up most or all of the contact, as that may be only 11 Å thick", "the search is short and can miss the lowest arrangement, and the barriers have no image lowering or band bending", "the k-mesh is shifted to leave out the zone's centre, so states at a band's very edge aren't sampled; a negative barrier means that the Fermi level lies in the band, and its size is rough", "VASP supplied the band edges' small steps from the k-mesh to the true extrema, and the spin–orbit shift"], "caution": "Some of these results are doubtful; see the notes after them.", "electron_barrier_eV": 0.7, "hole_barrier_eV": 1.56, "hse06_band_gap_eV": 2.26, "interface_energy_J_per_m2": 0.24, "interface_energy_with_no_reservoir_J_per_m2": 0.73, "values_are": "means over the cells", "cells_without_a_result": 0, "barrier_standard_error_eV": 0.24, "barrier_standard_error_is": "from the difference between a cell's two interfaces", "chemical_potentials_against_the_elements_eV": {"Al": -0.75, "P": -0.75, "Mg": -0.47, "Rh": -0.47}, "cells": [{"contact_face": "(100)", "contact_strains_percent": [-1.0, -1.0], "area_angstrom2": 74.9, "formula": "Al41Mg35P44Rh40", "electron_barrier_eV": 0.7, "hole_barrier_eV": 1.56, "interface_energy_J_per_m2": 0.24, "rough_electron_barriers_at_the_semiconductors_upper_and_lower_faces_from_the_field_in_its_middle_eV": [0.94, 0.46], "k_mesh": [4, 4, 1], "largest_force_eV_per_angstrom": 0.039, "relaxation_settled": true, "thickest_mixed_layer_angstrom": 2.0, "contact_atoms": 75, "contact_atoms_over_3.6_angstrom_from_the_semiconductors": 42, "structure_from_the_learned_potential": {"lattice_angstrom": [[3.869, 7.738, 0.0], [-7.738, 3.869, 0.0], [-0.648, -2.579, 37.031]], "species": ["Rh", "Rh", "Rh", "Rh", "Rh", "Rh", "Rh", "Rh", "Mg", "Mg", "Mg", "Mg", "Mg", "Mg", "Mg", "Mg", "Rh", "Rh", "Rh", "Rh", "Rh", "Rh", "Rh", "Rh", "P", "P", "P", "P", "P", "Al", "Al", "Mg", "Al", "Al", "Al", "Al", "P", "P", "P", "P", "P", "Al", "Al", "Al", "Al", "Al", "P", "P", "P", "P", "P", "Al", "Al", "Al", "Al", "Al", "P", "P", "P", "P", "P", "Al", "Al", "Al", "Al", "Al", "P", "P", "P", "P", "P", "Al", "Al", "Al", "Al", "Al", "P", "P", "P", "P", "P", "Al", "Al", "Al", "Al", "Al", "P", "P", "P", "P", "P", "Al", "Al", "Al", "Al", "Al", "P", "P", "P", "P", "P", "Mg", "Al", "Al", "Al", "Mg", "Al", "Al", "P", "P", "P", "P", "Rh", "Rh", "Rh", "Rh", "Rh", "Rh", "Rh", "Rh", "Mg", "Mg", "Mg", "Mg", "Mg", "Mg", "Mg", "Mg", "Rh", "Rh", "Rh", "Rh", "Rh", "Rh", "Rh", "Rh", "Mg", "Mg", "Mg", "Mg", "Mg", "Mg", "Mg", "Mg", "Rh", "Rh", "Rh", "Rh", "Rh", "Rh", "Rh", "Rh", "Mg", "Mg", "Mg", "Mg", "Mg", "Mg", "Mg", "Mg"], "cartesian_positions_angstrom": [[-1.44, 3.65, -14.854], [0.536, 7.502, -14.859], [-0.459, 0.739, -14.859], [1.48, 4.58, -14.842], [-5.309, 5.598, -14.844], [-4.328, 2.7, -14.83], [-2.391, 6.564, -14.826], [-3.316, 9.429, -14.806], [2.466, 6.506, -13.39], [-0.456, 5.562, -13.363], [-2.391, 1.723, -13.353], [0.472, 2.658, -13.342], [-3.384, 4.668, -13.336], [-1.33, 8.47, -13.336], [-6.267, 3.695, -13.298], [-4.334, 7.494, -13.262], [-3.162, 9.436, -11.633], [-2.234, 6.557, -11.51], [1.278, 4.529, -11.493], [0.679, 7.355, -11.461], [-0.565, 0.658, -11.433], [-1.553, 3.728, -11.452], [-4.304, 2.924, -11.451], [-5.548, 5.584, -11.213], [2.696, 6.294, -10.662], [-2.658, 1.657, -10.611], [-3.527, 4.883, -10.452], [0.225, 2.638, -10.456], [-0.407, 5.634, -10.401], [-1.336, 8.525, -10.221], [-6.285, 3.447, -10.092], [-4.213, 7.668, -10.005], [1.439, 5.912, -8.79], [-2.061, 5.632, -8.738], [-1.446, 1.904, -8.697], [-6.074, 5.865, -8.695], [-1.899, 7.787, -7.754], [-5.923, 3.794, -7.648], [-5.737, 7.842, -7.506], [1.895, 7.745, -7.406], [-1.9, 3.781, -7.37], [-0.079, 7.76, -6.158], [-3.939, 3.84, -6.183], [-3.769, 7.777, -6.181], [-0.009, -0.03, -6.136], [0.04, 3.872, -6.081], [0.0, 9.673, -4.788], [-3.869, 5.804, -4.788], [-3.869, 9.673, -4.788], [0.0, 1.935, -4.788], [0.0, 5.804, -4.788], [1.935, 5.804, -3.42], [-1.935, 1.935, -3.42], [-1.935, 5.804, -3.42], [-1.935, 9.673, -3.42], [-5.804, 5.804, -3.42], [1.935, 7.738, -2.052], [-1.935, 3.869, -2.052], [-1.935, 7.738, -2.052], [-5.804, 3.869, -2.052], [1.935, 3.869, -2.052], [-3.869, 7.738, -0.684], [0.0, 0.0, -0.684], [0.0, 3.869, -0.684], [0.0, 7.738, -0.684], [-3.869, 3.869, -0.684], [-3.869, 9.673, 0.684], [0.0, 1.935, 0.684], [0.0, 5.804, 0.684], [-3.869, 1.935, 0.684], [-3.869, 5.804, 0.684], [-1.935, 5.804, 2.052], [-1.935, 9.673, 2.052], [-5.804, 5.804, 2.052], [1.935, 5.804, 2.052], [-1.935, 1.935, 2.052], [-1.935, 7.738, 3.42], [-5.804, 3.869, 3.42], [1.935, 3.869, 3.42], [1.935, 7.738, 3.42], [-1.935, 3.869, 3.42], [0.0, 3.869, 4.788], [0.0, 7.738, 4.788], [-3.869, 3.869, 4.788], [-3.869, 7.738, 4.788], [0.0, 0.0, 4.788], [0.072, 5.8, 6.193], [-3.866, 1.942, 6.152], [-3.883, 5.79, 6.232], [-3.918, 9.662, 6.119], [-0.013, 1.953, 6.126], [-1.987, 9.706, 7.43], [-1.855, 5.771, 7.519], [-1.918, 1.95, 7.514], [-5.908, 5.777, 7.579], [2.0, 5.809, 7.641], [-1.893, 7.803, 8.821], [-6.124, 3.79, 8.884], [2.156, 7.828, 8.923], [1.918, 3.847, 8.966], [-1.984, 3.823, 8.995], [-3.776, 6.424, 9.793], [-4.111, 3.57, 10.008], [0.108, 7.946, 10.025], [-0.16, 0.12, 10.981], [-2.893, 8.881, 11.066], [-1.148, 3.146, 11.23], [1.748, 4.024, 11.328], [-5.084, 5.101, 11.683], [0.959, 6.618, 11.737], [-2.091, 5.921, 11.754], [-0.2, 9.709, 11.74], [0.705, 2.039, 12.514], [-2.085, 1.079, 12.567], [2.883, 5.951, 12.615], [-5.911, 3.124, 12.63], [-3.152, 3.998, 12.674], [-4.015, 6.856, 12.688], [-0.917, 7.71, 12.71], [-0.216, 4.916, 12.732], [-0.138, 0.12, 14.42], [-3.0, 8.816, 14.438], [1.801, 3.966, 14.446], [-1.138, 2.966, 14.452], [-5.01, 4.954, 14.501], [0.896, 6.863, 14.516], [-4.001, 2.034, 14.516], [-2.086, 5.899, 14.533], [-0.134, 4.911, 15.978], [2.806, 5.895, 15.981], [-4.008, 6.891, 15.986], [-5.953, 3.004, 15.99], [0.807, 2.039, 15.987], [-1.089, 7.834, 15.995], [-3.045, 3.962, 16.004], [-2.057, 1.065, 16.017], [-4.978, 4.942, 17.541], [-4.012, 2.036, 17.552], [-1.105, 3.007, 17.557], [-0.132, 0.095, 17.55], [-3.025, 8.804, 17.551], [-2.063, 5.901, 17.549], [0.841, 6.852, 17.542], [1.801, 3.97, 17.54], [-3.997, 6.866, 19.083], [-3.041, 3.973, 19.09], [-0.126, 4.93, 19.095], [0.836, 2.031, 19.088], [-5.939, 3.005, 19.096], [-1.097, 7.837, 19.089], [-2.076, 1.064, 19.086], [2.769, 5.893, 19.09], [-4.963, 4.946, 20.639], [-4.01, 2.046, 20.634], [-1.105, 2.999, 20.629], [-0.147, 0.099, 20.622], [-3.037, 8.796, 20.637], [-2.059, 5.907, 20.632], [0.827, 6.873, 20.629], [1.821, 3.945, 20.632]]}, "structure_relaxed_in_r2scan": {"lattice_angstrom": [[3.869, 7.738, 0.0], [-7.738, 3.869, 0.0], [-0.66, -2.583, 37.058]], "species": ["Rh", "Rh", "Rh", "Rh", "Rh", "Rh", "Rh", "Rh", "Mg", "Mg", "Mg", "Mg", "Mg", "Mg", "Mg", "Mg", "Rh", "Rh", "Rh", "Rh", "Rh", "Rh", "Rh", "Rh", "P", "P", "P", "P", "P", "Al", "Al", "Mg", "Al", "Al", "Al", "Al", "P", "P", "P", "P", "P", "Al", "Al", "Al", "Al", "Al", "P", "P", "P", "P", "P", "Al", "Al", "Al", "Al", "Al", "P", "P", "P", "P", "P", "Al", "Al", "Al", "Al", "Al", "P", "P", "P", "P", "P", "Al", "Al", "Al", "Al", "Al", "P", "P", "P", "P", "P", "Al", "Al", "Al", "Al", "Al", "P", "P", "P", "P", "P", "Al", "Al", "Al", "Al", "Al", "P", "P", "P", "P", "P", "Mg", "Al", "Al", "Al", "Mg", "Al", "Al", "P", "P", "P", "P", "Rh", "Rh", "Rh", "Rh", "Rh", "Rh", "Rh", "Rh", "Mg", "Mg", "Mg", "Mg", "Mg", "Mg", "Mg", "Mg", "Rh", "Rh", "Rh", "Rh", "Rh", "Rh", "Rh", "Rh", "Mg", "Mg", "Mg", "Mg", "Mg", "Mg", "Mg", "Mg", "Rh", "Rh", "Rh", "Rh", "Rh", "Rh", "Rh", "Rh", "Mg", "Mg", "Mg", "Mg", "Mg", "Mg", "Mg", "Mg"], "cartesian_positions_angstrom": [[-1.428, 3.656, -14.864], [0.553, 7.505, -14.882], [-0.446, 0.755, -14.855], [1.499, 4.582, -14.862], [-5.311, 5.614, -14.852], [-4.326, 2.714, -14.842], [-2.371, 6.586, -14.831], [-3.291, 9.437, -14.804], [2.476, 6.515, -13.384], [-0.412, 5.555, -13.36], [-2.402, 1.735, -13.353], [0.48, 2.68, -13.306], [-3.361, 4.683, -13.351], [-1.291, 8.478, -13.335], [-6.26, 3.714, -13.28], [-4.326, 7.487, -13.264], [-3.156, 9.39, -11.674], [-2.178, 6.543, -11.57], [1.372, 4.539, -11.44], [0.708, 7.273, -11.42], [-0.651, 0.786, -11.442], [-1.493, 3.716, -11.472], [-4.323, 3.047, -11.446], [-5.556, 5.617, -11.169], [2.791, 6.389, -10.658], [-2.785, 1.638, -10.638], [-3.496, 4.95, -10.445], [0.238, 2.661, -10.38], [-0.413, 5.574, -10.386], [-1.317, 8.524, -10.256], [-6.346, 3.448, -10.12], [-4.136, 7.66, -10.02], [1.482, 5.907, -8.85], [-2.036, 5.599, -8.704], [-1.543, 1.924, -8.754], [-5.984, 5.864, -8.692], [-1.908, 7.771, -7.757], [-5.929, 3.789, -7.65], [-5.736, 7.857, -7.492], [1.89, 7.744, -7.438], [-1.912, 3.749, -7.34], [-0.081, 7.758, -6.175], [-3.962, 3.84, -6.181], [-3.758, 7.778, -6.19], [-0.018, -0.026, -6.151], [0.05, 3.87, -6.086], [0.0, 9.673, -4.788], [-3.869, 5.804, -4.788], [-3.869, 9.673, -4.788], [0.0, 1.935, -4.788], [0.0, 5.804, -4.788], [1.935, 5.804, -3.42], [-1.935, 1.935, -3.42], [-1.935, 5.804, -3.42], [-1.935, 9.673, -3.42], [-5.804, 5.804, -3.42], [1.935, 7.738, -2.052], [-1.935, 3.869, -2.052], [-1.935, 7.738, -2.052], [-5.804, 3.869, -2.052], [1.935, 3.869, -2.052], [-3.869, 7.738, -0.684], [0.0, 0.0, -0.684], [0.0, 3.869, -0.684], [0.0, 7.738, -0.684], [-3.869, 3.869, -0.684], [-3.869, 9.673, 0.684], [0.0, 1.935, 0.684], [0.0, 5.804, 0.684], [-3.869, 1.935, 0.684], [-3.869, 5.804, 0.684], [-1.935, 5.804, 2.052], [-1.935, 9.673, 2.052], [-5.804, 5.804, 2.052], [1.935, 5.804, 2.052], [-1.935, 1.935, 2.052], [-1.935, 7.738, 3.42], [-5.804, 3.869, 3.42], [1.935, 3.869, 3.42], [1.935, 7.738, 3.42], [-1.935, 3.869, 3.42], [0.0, 3.869, 4.788], [0.0, 7.738, 4.788], [-3.869, 3.869, 4.788], [-3.869, 7.738, 4.788], [0.0, 0.0, 4.788], [0.064, 5.798, 6.186], [-3.866, 1.941, 6.145], [-3.888, 5.79, 6.219], [-3.92, 9.66, 6.108], [-0.021, 1.951, 6.118], [-1.992, 9.696, 7.421], [-1.865, 5.767, 7.517], [-1.924, 1.958, 7.517], [-5.913, 5.777, 7.573], [1.997, 5.801, 7.631], [-1.889, 7.793, 8.815], [-6.141, 3.783, 8.87], [2.152, 7.82, 8.908], [1.887, 3.838, 8.962], [-2.003, 3.836, 8.999], [-3.789, 6.46, 9.822], [-4.134, 3.597, 10.009], [0.112, 7.926, 10.017], [-0.168, 0.126, 10.959], [-2.866, 8.9, 11.061], [-1.134, 3.167, 11.226], [1.752, 4.039, 11.329], [-5.087, 5.091, 11.711], [0.974, 6.682, 11.776], [-2.067, 5.932, 11.738], [-0.17, 9.716, 11.717], [0.699, 2.055, 12.514], [-2.089, 1.082, 12.6], [2.901, 5.939, 12.596], [-5.879, 3.114, 12.649], [-3.14, 4.005, 12.672], [-4.006, 6.852, 12.677], [-0.936, 7.742, 12.73], [-0.192, 4.959, 12.73], [-0.129, 0.119, 14.418], [-2.996, 8.816, 14.437], [1.804, 3.972, 14.435], [-1.128, 2.991, 14.448], [-4.999, 4.964, 14.511], [0.898, 6.872, 14.529], [-3.996, 2.045, 14.512], [-2.085, 5.906, 14.526], [-0.127, 4.92, 15.982], [2.815, 5.894, 15.991], [-4.006, 6.905, 15.991], [-5.956, 3.01, 15.989], [0.805, 2.051, 15.99], [-1.084, 7.839, 15.996], [-3.04, 3.974, 16.009], [-2.043, 1.08, 16.016], [-4.982, 4.948, 17.54], [-4.01, 2.044, 17.549], [-1.103, 3.018, 17.557], [-0.128, 0.103, 17.55], [-3.015, 8.808, 17.553], [-2.056, 5.911, 17.549], [0.847, 6.862, 17.542], [1.801, 3.973, 17.546], [-3.989, 6.87, 19.093], [-3.041, 3.989, 19.101], [-0.122, 4.937, 19.112], [0.832, 2.041, 19.104], [-5.94, 3.011, 19.108], [-1.093, 7.846, 19.106], [-2.076, 1.074, 19.087], [2.779, 5.896, 19.099], [-4.958, 4.95, 20.661], [-4.006, 2.059, 20.661], [-1.112, 3.0, 20.653], [-0.153, 0.104, 20.644], [-3.039, 8.804, 20.663], [-2.055, 5.913, 20.653], [0.832, 6.881, 20.651], [1.834, 3.951, 20.658]]}}], "notes_on_the_results": {"notes": ["in cell 1 the two interfaces together are rich in the semiconductor's anions, as the search could choose among a face's endings and add atoms; a real contact with fewer to draw on could have another barrier", "in its cell the two crystals have mixed, so the interface isn't abrupt: the barrier there is that of the mixed layer found, and not of the contact's own crystal and face, and the interface energy includes the heat of that reaction, as far as this thin cell and short search let it go", "the search could add or remove atoms at the chemical potentials given, as if from a reservoir, and the interface energy includes what that gained; had the two crystals been their only source, with pure elements left over, the same cells would give 0.73 J/m², or less if those elements reacted in turn"]}, "run_times": ["structure search with the learned potential PET-MAD, 3 runs (153 to 169 atoms): 449 to 878 s each on 16 vCPUs (AMD EPYC, Intel Xeon).", "r²SCAN relaxation in our DFT code (160 atoms): 135 s on 16 vCPUs (AMD EPYC).", "r²SCAN single point in our DFT code (160 atoms): 1,251 s on 16 vCPUs (AMD EPYC)."]}